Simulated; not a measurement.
{"formula": "LaCuSn2", "space_group": "Cmcm", "property": "relaxed structure and formation energy", "method": {"name": "r²SCAN", "program": "dft", "known_error": "On alloys and other crystals with few anions or none in our tests, it missed measured formation enthalpies by 0.05 eV per atom and volumes by 1.5% on average. Its competing phases and elements may have used one too. Put on one zero, their energies agreed within 0.13 meV per atom in nine of ten, but about one magnetic run in fifty ended in another state."}, "notes": ["A learned potential took the relaxation's first steps, and DFT finished it. No distortion of lower symmetry was looked for, except any that an order of spins or orbitals brings, so the crystal may be unstable against one.", "The values with spin–orbit coupling rest on a further run, with no atom moved. All the others leave it out.", "The hull is built from a list of measured and predicted phases of these elements, in the same method. Most of those were relaxed by a learned potential and then loosely by DFT, which in a few left the potential's cell as it was.", "In our tests the cohesive energies of 22 transition metals missed by 0.4 eV per atom on average, and a compound carries its elements' errors in proportion.", "The states at the Fermi level are averaged over about 0.1 eV.", "A label such as Sn1 counts that element's sites, in the structure's order.", "The formation energy is relative to double hcp La, fcc Cu and grey Sn.", "Our list of phases has no other structure of this formula, so none was compared.", "r²SCAN puts grey tin, the reference for Sn, about 0.1 eV per atom too far below white tin, the metal (against the real difference in Mehl et al., arXiv:2010.07168). So a metal's formation energy can be about 0.1 eV too high for each Sn atom, as our fit to measured intermetallics also finds, with a wide scatter. That changes its energy above the hull only where elemental Sn is a competing phase."], "values": {"formation_energy_eV_per_atom": -0.599, "energy_above_hull_meV_per_atom": 2, "cohesive_energy_eV_per_atom": 4.19, "band_gap_eV": 0.0, "states_at_fermi_level_per_eV_per_atom": 0.25, "unenhanced_sommerfeld_coefficient_mJ_per_K2_per_mol_of_atoms": 0.6, "density_g_per_cm3": 7.47, "volume_Å3_per_atom": 24.46, "magnetic_order": "none", "formation_energy_with_spin_orbit_eV_per_atom": -0.6, "band_gap_with_spin_orbit_eV": 0.0, "states_at_fermi_level_with_spin_orbit_per_eV_per_atom": 0.25, "dimensions_of_bonding": 3, "is_polar": false, "nearest_neighbours_Å": {"Cu–Sn": 2.51, "La–Sn": 3.43}, "neighbours": {"La": "10 Sn (4 at 3.43, 4 at 3.54 and 2 at 3.62 Å) and 4 Cu at 3.50 Å", "Cu": "5 Sn (1 at 2.51, 2 at 2.65 and 2 at 2.66 Å) and 4 La at 3.50 Å", "Sn1": "1 Cu at 2.51 Å, 2 Sn at 2.82 Å and 6 La (4 at 3.43 and 2 at 3.62 Å)", "Sn2": "4 Cu (2 at 2.65 and 2 at 2.66 Å), 4 Sn at 3.23 Å and 4 La at 3.54 Å [distorted cuboctahedron]"}, "lowest_mixture_of_other_formulas": [{"formula": "La2CuSn4", "space_group": "Pnma", "share_of_atoms": 0.583, "formation_energy_eV_per_atom": -0.673, "structure_is_by_analogy": true}, {"formula": "LaCu2Sn2", "space_group": "P4/nmm", "share_of_atoms": 0.417, "formation_energy_eV_per_atom": -0.501, "structure_is_from": "the Materials Project"}], "energy_above_that_mixture_meV_per_atom": 2}, "structure": {"cell": {"a": 4.554, "b": 18.783, "c": 4.575}, "sites": [["La", "4c", 0, 0.1061, 0.25], ["Cu", "4c", 0, 0.3224, 0.25], ["Sn", "4c", 0, 0.4562, 0.25], ["Sn", "4c", 0, 0.7501, 0.25]], "relaxed_in": "r²SCAN", "before_relaxation": {"source": "a calculated one from the Open Quantum Materials Database", "space_group": "Cmcm", "cell": {"a": 4.554, "b": 18.821, "c": 4.59}, "sites": [["La", "4c", 0, 0.106, 0.25], ["Cu", "4c", 0, 0.3229, 0.25], ["Sn", "4c", 0, 0.4565, 0.25], ["Sn", "4c", 0, 0.7508, 0.25]]}}, "notes_on_the_results": {"notes": ["The relaxed crystal is itself among the listed phases, one built by analogy with a form of LaCuGe₂.", "No lower state came from starting with parallel spins.", "Its electrons could fill whole bands, but these overlap the next by at least 0.84 eV."]}, "run_times": {"relaxation_and_ground_state": ["The learned potential PET-MAD, first guess at the structure, which DFT may not use (8 atoms): 14 s on 4 vCPUs (Intel Xeon).", "r²SCAN single point, 5 runs (8 atoms): from 11 s (160 k-points, light settings) to 24 s (448 k-points) on 4 vCPUs (AMD EPYC), summing to 90 s.", "r²SCAN relaxation, 2 runs (8 atoms): 15 s (216 k-points, 6 steps) and 19 s (448 k-points, 5 steps) on 16 vCPUs (AMD EPYC).", "r²SCAN single point with band energies, 2 runs (8 atoms, 280 k-points): 13 s (bands at 214 k-points) and 23 s (bands at 673 k-points) on 16 vCPUs (AMD EPYC).", "r²SCAN single point with band energies, 2 runs (8 atoms, 280 k-points): 12 s (bands at 26 k-points) and 22 s (bands at 22 k-points) on 4 vCPUs (AMD EPYC).", "r²SCAN single point with density of states (8 atoms, 100 k-points, 800-point k-mesh for the density of states): 25 s on 4 vCPUs (AMD EPYC).", "r²SCAN+SOC single point with density of states (8 atoms, 100 k-points, 800-point k-mesh for the density of states): 28 s on 16 vCPUs (AMD EPYC).", "Together these used 37 vCPU-minutes."]}}